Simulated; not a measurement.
{"formula": "C16H22CdN4O8", "space_group": "P-1", "property": "Bader charges", "method": {"name": "r²SCAN+rVV10, with Bader's analysis of the density", "program": "our DFT code", "known_error": "In our tests on over 100 crystals, our DFT code's and VASP's mean charges of an element differed by 0.01 e in the median, and by about 0.3 e at most, in perchlorates, where our DFT code's match a calculation with all the electrons."}, "notes": ["Sites are numbered by element in the order of the structure's list, and are given only where an element's atoms differ by 0.05 e or more.", "A Bader charge is not an oxidation state: in a salt it's usually smaller, and in an alloy it also counts how the atoms share the space.", "Our own script averages the atoms' charges, and gives any maximum of the density on a bond between two like atoms of a non-metal or metalloid to those atoms.", "The remaining notes are on the crystal's structure and ground state.", "The gap in r²SCAN+rVV10 is typically 20 to 30% too narrow, by our tests."], "structure": {"cell": {"a": 7.261, "b": 8.329, "c": 8.699, "alpha": 94.36, "beta": 112.37, "gamma": 103.57}, "sites": [["N", "2i", 0.0283, 0.5676, 0.4642], ["N", "2i", 0.1414, 0.0174, 0.2908], ["H", "2i", 0.0303, 0.2281, 0.7478], ["H", "2i", 0.1108, 0.5426, 0.2618], ["H", "2i", 0.137, 0.7117, 0.7034], ["H", "2i", 0.1673, 0.7162, 0.0553], ["H", "2i", 0.1777, 0.4513, 0.1347], ["H", "2i", 0.321, 0.8309, 0.9928], ["H", "2i", 0.3247, 0.2623, 0.3501], ["H", "2i", 0.304, 0.5542, 0.9094], ["H", "2i", 0.392, -0.0019, 0.7659], ["H", "2i", 0.4435, 0.4724, 0.8097], ["H", "2i", 0.4992, 0.2601, 0.6589], ["Cd", "1a", 0, 0, 0], ["C", "2i", 0.0878, 0.8769, 0.3463], ["C", "2i", 0.1121, 0.7074, 0.5708], ["C", "2i", 0.1751, 0.8633, 0.5163], ["C", "2i", 0.2858, 0.1515, 0.4025], ["C", "2i", 0.3225, 0.0042, 0.6326], ["C", "2i", 0.3797, 0.15, 0.574], ["C", "2i", 0.3958, 0.2807, 0.0433], ["C", "2i", 0.4575, 0.545, 0.926], ["O", "2i", 0.177, 0.8012, 0.9845], ["O", "2i", 0.1887, 0.5617, 0.1922], ["O", "2i", 0.2184, 0.2732, 0.0431], ["O", "2i", 0.4488, 0.1528, 0.017]], "relaxed_in": "r²SCAN+rVV10", "starting_structure": "a measured one from the Crystallography Open Database"}, "values": {"mean_charges_e": {"N": -1.09, "H": 0.29, "Cd": 1.38, "C": 0.42, "O": -1.27}, "charges_of_unlike_sites_e": {"N1": -0.85, "N2": -1.33, "H1": 0.12, "H2": 0.6, "H3": 0.13, "H4": 0.63, "H5": 0.63, "H6": 0.64, "H7": 0.09, "H8": 0.04, "H9": 0.15, "H10": 0.03, "H11": 0.13, "C1": 0.57, "C2": 0.66, "C3": 0.0, "C4": 0.51, "C5": -0.04, "C6": -0.03, "C7": 1.71, "C8": 0.0}, "mean_basin_volumes_Å3": {"N": 14.5, "H": 4.4, "Cd": 15.1, "C": 9.4, "O": 16.6}}, "ground_state": {"method": "r²SCAN+rVV10", "program": "our DFT code", "energy_above_hull_meV_per_atom": 173, "magnetic_order": "none"}, "notes_on_the_results": {"notes": ["The basins leave out 3% of the cell, where the density is under 0.001 electrons per bohr³.", "The remaining notes are on the crystal's structure and ground state.", "Its volume ends 5% smaller than in the measured structure from which it began. The calculation leaves out thermal and zero-point expansion."]}, "run_times": {"this_property": ["Our DFT code, r²SCAN+rVV10 single point with Bader charges (51 atoms, 96 k-points): 27 s on 16 vCPUs (AMD EPYC)."]}}